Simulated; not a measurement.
{"formula": "Zr2Nb3Ge4", "space_group": "P2_1/c", "property": "relaxed structure and formation energy", "method": {"name": "r²SCAN", "program": "dft", "known_error": "On alloys and other crystals with few anions or none in our tests, it missed measured formation enthalpies by 0.05 eV per atom and volumes by 1.5% on average. Its competing phases and elements may have used any of our builds. Put on one zero, their energies agreed within 0.13 meV per atom in nine of ten, but about one magnetic run in fifty ended in another state."}, "notes": ["A learned potential took the relaxation's first steps, and DFT finished it. No distortion of lower symmetry was looked for, except any that an order of spins or orbitals brings, so the crystal may be unstable against one.", "The hull is built from a list of measured and predicted phases of these elements, in the same method. Most of those were relaxed by a learned potential and then loosely by DFT, which in a few left the potential's cell as it was.", "In our tests the cohesive energies of 22 transition metals missed by 0.4 eV per atom on average, and a compound carries its elements' errors in proportion.", "The states at the Fermi level are averaged over about 0.1 eV.", "A label such as Nb1 counts that element's sites, in the structure's order.", "The formation energy is relative to ω-Zr (lower in r²SCAN than its usual form), bcc Nb and diamond Ge."], "structure": {"cell": {"a": 6.996, "b": 6.996, "c": 6.866, "beta": 109.84}, "sites": [["Zr", "4e", 0.3127, 0.1713, 0.4438], ["Nb", "2a", 0, 0, 0], ["Nb", "4e", 0.2493, 0.6741, 0.2557], ["Ge", "4e", 0.0105, 0.131, 0.6336], ["Ge", "4e", 0.4214, 0.5355, 0.6523]], "relaxed_in": "r²SCAN", "before_relaxation": {"source": "a calculated one from the Alexandria database", "space_group": "P2_1/c", "cell": {"a": 7.037, "b": 7.034, "c": 6.898, "beta": 109.86}, "sites": [["Zr", "4e", 0.3128, 0.1708, 0.4448], ["Nb", "2a", 0, 0, 0], ["Nb", "4e", 0.2496, 0.6734, 0.2554], ["Ge", "4e", 0.0111, 0.132, 0.6346], ["Ge", "4e", 0.4208, 0.5354, 0.6524]]}}, "values": {"formation_energy_eV_per_atom": -0.777, "energy_above_hull_meV_per_atom": 0, "cohesive_energy_eV_per_atom": 5.91, "band_gap_eV": 0.0, "states_at_fermi_level_per_eV_per_atom": 0.35, "unenhanced_sommerfeld_coefficient_mJ_per_K2_per_mol_of_atoms": 0.82, "density_g_per_cm3": 7.9, "volume_Å3_per_atom": 17.56, "magnetic_order": "none", "dimensions_of_bonding": 3, "is_polar": false, "nearest_neighbours_Å": {"Ge–Ge": 2.56, "Nb–Ge": 2.58, "Zr–Ge": 2.78}, "neighbours": {"Zr": "7 Ge at 2.78 to 3.01 Å, 8 Nb at 3.24 to 3.76 Å and 3 Zr (1 at 3.44 and 2 at 3.61 Å)", "Nb1": "6 Ge (2 at 2.70, 2 at 2.73 and 2 at 2.78 Å), 4 Nb (2 at 3.04 and 2 at 3.05 Å) and 4 Zr (2 at 3.29 and 2 at 3.31 Å)", "Nb2": "6 Ge at 2.58 to 2.75 Å, 2 Nb at 3.04 and 3.05 Å and 6 Zr at 3.24 to 3.76 Å [2 more Nb at 3.59 Å]", "Ge1": "1 Ge at 2.56 Å, 5 Nb at 2.58 to 2.73 Å and 3 Zr (1 at 2.80, 1 at 2.85 and 1 at 3.01 Å)", "Ge2": "4 Nb at 2.58 to 2.78 Å, 1 Ge at 2.72 Å and 4 Zr at 2.78 to 2.99 Å"}, "lowest_mixture_of_other_formulas": [{"formula": "Zr4NbGe4", "space_group": "P4_12_12", "share_of_atoms": 0.5, "formation_energy_eV_per_atom": -0.9, "structure_is_by_analogy": true}, {"formula": "Nb5Ge3", "space_group": "I4/mcm", "share_of_atoms": 0.381, "formation_energy_eV_per_atom": -0.555, "structure_is_from": "Alexandria"}, {"formula": "NbGe2", "space_group": "P6_222", "share_of_atoms": 0.119, "formation_energy_eV_per_atom": -0.329, "structure_is_from": "the Materials Project"}], "energy_above_that_mixture_meV_per_atom": -76}, "notes_on_the_results": {"notes": ["Another structure of this formula, one from the Materials Project in space group Pnma, lies 1 meV per atom above the crystal, which counts as a tie, and has nearly the same volume.", "The relaxed crystal is itself among the listed phases, one from Alexandria.", "No lower state came from starting with parallel or opposed spins."]}, "run_times": {"relaxation_and_ground_state": ["The learned potential PET-MAD, first guess at the structure, which DFT may not use (18 atoms): 18 s on 4 vCPUs (AMD EPYC).", "r²SCAN single point, 9 runs (18 atoms): from 19 s (36 k-points, spin-polarised) to 2.4 min (96 k-points, spin-polarised, light settings) on 4 vCPUs, summing to 8.1 min.", "r²SCAN single point, 3 runs (spin-polarised, light settings): from 3 s (18 atoms, 96 k-points) to 4 s (36 atoms, 48 k-points) on one H100 GPU, summing to 11 s.", "r²SCAN relaxation (18 atoms, 128 k-points, 5 steps): 4 s on one H100 GPU.", "r²SCAN relaxation (18 atoms, 280 k-points, 4 steps): 38 s on 16 vCPUs (AMD EPYC).", "r²SCAN single point with band energies (18 atoms, 144 k-points, bands at 234 k-points): 77 s on 4 vCPUs (Intel Xeon 6975P-C).", "Together these used 49 vCPU-minutes and 15 s of an H100."]}}